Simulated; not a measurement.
{"formula": "La2MgPtO6", "space_group": "R-3", "property": "Seebeck coefficient against doping and temperature", "of": {"carriers": "holes"}, "method": {"name": "Boltzmann equation at a constant relaxation time, on r²SCAN's bands with spin–orbit coupling", "program": "The DFT code and BoltzTraP2 26.3.1", "known_error": "In our only tests with gaps over 1 eV in r²SCAN, on three oxides and TiCoSb, whose gaps reach 2.2 eV, it fell short of all 14 measured coefficients, typically by a third."}, "notes": ["BoltzTraP2 interpolated the bands from 128 k-points that symmetry leaves distinct, and misses further points near the edges by about 1 meV.", "Each mass is that of one parabolic band with as many holes and the same conductivity or Seebeck coefficient.", "The values without an axis are for grains of all orientations side by side.", "While one sign of carrier conducts, the coefficient depends on how the relaxation time changes with energy, and not on its length. The second set of values has scattering in proportion to the density of states, which in doped crystals missed measurements by more, nearly always falling short, and sometimes had the wrong sign.", "Doping only moves the Fermi level in the static crystal's bands, which is crude at 10²¹ per cm³. Phonon drag and polarons are left out, and whether the crystal can be so doped or so heated isn't calculated.", "The remaining notes are on the crystal's structure and ground state.", "In our tests on compounds of Rh, Ir, Pd, Pt or Au with oxygen or a halogen, the gap in r²SCAN was typically 30 to 50% narrower than HSE06's, which may itself be too wide."], "caution": "Some of these results are doubtful; see the notes after them.", "structure": {"cell": {"a": 5.666, "c": 13.361}, "sites": [["La", "6c", 0, 0, 0.2508], ["Mg", "3a", 0, 0, 0], ["Pt", "3b", 0, 0, 0.5], ["O", "18f", 0.0028, 0.4247, 0.2496]], "relaxed_in": "r²SCAN", "starting_structure": "a calculated one from the Alexandria database"}, "values": {"net_doping_per_cm3": [1e+18, 1e+19, 1e+20, 1e+21], "seebeck_coefficient_microvolt_per_K": {"300 K": [722, 523, 326, 142], "600 K": [789, 590, 392, 195], "900 K": [814, 616, 417, 218]}, "seebeck_coefficient_with_scattering_by_density_of_states_microvolt_per_K": {"300 K": [660, 461, 266, 86], "600 K": [750, 551, 354, 163], "900 K": [800, 602, 404, 210]}, "seebeck_coefficient_by_axis_microvolt_per_K": {"a": {"300 K": [722, 524, 327, 143], "600 K": [788, 589, 391, 194], "900 K": [812, 614, 415, 215]}, "c": {"300 K": [720, 522, 325, 141], "600 K": [791, 592, 394, 198], "900 K": [818, 619, 421, 222]}}, "conductivity_over_relaxation_time_1e18_per_ohm_m_s": {"300 K": [0.0075, 0.074, 0.73, 6.4], "600 K": [0.0047, 0.046, 0.46, 4.1], "900 K": [0.0033, 0.033, 0.32, 3.0]}, "conductivity_over_relaxation_time_by_axis_1e18_per_ohm_m_s": {"a": {"300 K": [0.0069, 0.069, 0.68, 5.9], "600 K": [0.0043, 0.043, 0.43, 3.8], "900 K": [0.003, 0.03, 0.3, 2.7]}, "c": {"300 K": [0.0086, 0.086, 0.84, 7.3], "600 K": [0.0054, 0.053, 0.53, 4.8], "900 K": [0.0038, 0.038, 0.38, 3.5]}}, "fermi_level_below_the_valence_band_top_eV": {"300 K": [-0.16, -0.1, -0.04, 0.04], "600 K": [-0.38, -0.26, -0.14, -0.01], "900 K": [-0.62, -0.44, -0.26, -0.07]}, "conductivity_mass_in_electron_masses": {"300 K": [3.8, 3.8, 3.8, 4.4], "600 K": [6.1, 6.1, 6.1, 6.8], "900 K": [8.6, 8.6, 8.7, 9.5]}, "seebeck_mass_in_electron_masses": {"300 K": [5.8, 5.8, 5.8, 5.7], "600 K": [4.9, 4.9, 4.9, 4.6], "900 K": [4.0, 4.0, 4.0, 3.7]}, "highest_power_factor_over_relaxation_time_1e10_W_per_m_K2_s": {"300 K": 13, "600 K": 16, "900 K": 14}, "doping_at_that_power_factor_per_cm3": {"300 K": 7e+20, "600 K": 1e+21, "900 K": 1e+21}, "seebeck_coefficient_at_that_power_factor_microvolt_per_K": {"300 K": 171, "600 K": 195, "900 K": 218}, "gap_of_these_bands_eV": 2.66}, "ground_state": {"method": "r²SCAN", "program": "dft", "energy_above_hull_meV_per_atom": 8, "magnetic_order": "none"}, "notes_on_the_results": {"notes": ["The bands have a gap of 2.66 eV, against a gap of 2.69 eV without spin–orbit coupling. r²SCAN puts empty f bands too low and filled ones too high, so these results would be unreliable if the narrow f bands of La lay near a band edge, which this calculation doesn't tell.", "Within 0.3 eV of their top, the valence bands have maxima at the zone-boundary point k = (0, 0.5, 1) (3 valleys). Here k is in the reciprocal axes of the conventional cell. Valleys with a barrier of under 15 meV between them count as one.", "The highest power factor is sought among the dopings of 10¹⁷ to 10²¹ per cm³ that give the coefficient the carriers' own sign, and leave the Fermi level within 0.5 eV of the gap. At 600 and 900 K it is still rising at one of those limits.", "The remaining notes are on the crystal's structure and ground state.", "The crystal lies 8 meV per atom above another structure of this formula, one built by analogy with a form of Pr₂MgPtO₆, in space group P2_1/c."]}, "run_times": {"this_property": ["r²SCAN+SOC single point with band energies, 2 runs (10 atoms, 4×4×4 k-mesh): 12 s (bands at 60 k-points) and 24 s (bands at 92 k-points) on 16 vCPUs (Intel Xeon).", "BoltzTraP2, band interpolation and Boltzmann transport (10 atoms, 5 bands, 128 irreducible k-points): 3 s on 4 vCPUs (AMD EPYC).", "BoltzTraP2, band interpolation and search for valleys (10 atoms, 5 bands, 128 irreducible k-points): 1 s on 4 vCPUs (AMD EPYC).", "Together these used 9.9 vCPU-minutes."]}}